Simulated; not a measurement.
{"property": "adsorption energy", "adsorbate": "ClF3", "adsorbate_name": "chlorine trifluoride", "adsorbate_formula": "ClF3", "surface": "bare Ta(110)", "series": ["Adsorption of fluorinating gases on bare Ta(110), changing the gas", "Adsorption of the compounds MF3 on bare Ta(110), changing the central atom M", "Adsorption of ClF3 on the close-packed faces of bare metals, changing the metal"], "definition": "The energy of the slab with one adsorbate, less those of the relaxed clean slab and the free adsorbate, so that a negative one means binding. It has no zero-point, thermal or spin–orbit term.", "method": "Plane-wave PAW DFT, with a dipole correction and Gaussian smearing of 0.2 eV, extrapolated to none. r²SCAN+rVV10 relaxed the slabs at a cutoff of 570 eV with a shifted 3×3 mesh. rev-vdW-DF2 and vdW-DF2 each relaxed the lowest structure and its references again, with no search of its own (so a looser form may be lower in it) and with the slab scaled to its own lattice, at 510 eV (570 for vdW-DF2). The free adsorbate is in a box, at Γ with 0.01 eV of smearing. The DFT code's cutoffs are the middle of a smooth edge, and its single points have its search for lower electronic states. The slab's runs have no spin.", "slab": "The slab was cut from the bulk crystal, with 4 atomic layers. The lowest 2 are held at the bulk's places. Its cell has 64 Ta, and one adsorbate on one side, which is 0.81 per nm².", "search": "The learned potential PET-MAD with D3 and another learned potential proposed poses from 208 starts and 48 further moves. DFT took a few steps in 6 trials, and went on to relax 4. The search was for the whole molecule, and didn't look for its reactions, whose products may lie much lower. Starts were put in contact, so a barrier may lie between the gas and a structure here.", "known_errors": "Against 21 measured energies of atoms, CH₃, CO and NO on late transition metals, most at a higher coverage than ours, r²SCAN+rVV10 failed our check. It missed them by 0.55 eV on average (23% of their mean), always binding too strongly, and changes between like cases by 0.14 eV (38%). The other methods' errors in the energies were 20% in rev-vdW-DF2, 8% in vdW-DF2 and 8% in RPBE. For CO and NO alone r²SCAN+rVV10's error was 51%, and it put CO on another site on 4 of 5 metals where it is measured on top. None of those adsorbates had Cl or F. Against the RPA on its own structures, on Cu, Ru, Mo and TiN, r²SCAN+rVV10 bound molecules more strongly by 0.42 eV on average (44%, in 38 cases), and atoms and radicals by 0.45 eV (12%, in 17). rev-vdW-DF2 did so by 21% and 13%. In 70 random cases, two searches that were at least as thorough as this one differed by over 0.05 eV in five (by up to 1.2 eV, or about 50%), and in a sixth only one of them found a minimum with the molecule whole. So a lower structure is missed in a few per cent or more. In 25 cases, 1.3 to 2 times the area moved the energy by 0.02 eV on average (1%), and 0.19 at most. On ten metallic faces two more held layers moved CO's and O's energies by 0.06 eV on average (2%), and by 0.13 at most.", "outcome": "No start stayed whole when DFT relaxed it, even one that began with no bond to the surface, so there is no value for the whole adsorbate. The rest is for the lowest product of those starts or of the same at other sites, which needn't be the lowest that there is.", "energy_of_that_product_eV": {"r²SCAN+rVV10": -16.48, "rev-vdW-DF2": -14.86, "vdW-DF2": -15.04}, "agreement": "The 3 functionals agree on the sign. They span 1.62 eV, or 10% of r²SCAN+rVV10's value.", "in_r²SCAN+rVV10": {"geometry": {"about": "A bond here is a distance within 0.4 Å of the sum of two covalent radii, or 0.3 Å with H.", "binding": "It is split into Cl (bonded to the surface's Ta) and 3 × F (bonded to the surface's Ta). Within the adsorbate 3 Cl–F bonds opened.", "bonds_to_the_surface": {"adsorbate Cl (which had bonds to 3 F) to surface Ta": {"ang": [2.55, 2.56, 2.6], "bond_index_ICOBI": [0.37, 0.32, 0.32]}, "adsorbate F (which had bonds to 1 Cl) to surface Ta": {"ang": [2.15, 2.17, 2.2, 2.21, 2.23, 2.24, 2.24, 2.29, 2.32], "bond_index_ICOBI": [0.28, 0.27, 0.26, 0.25, 0.22, 0.24, 0.24, 0.21, 0.2]}}, "height_of_its_lowest_F_over_the_outermost_Ta_ang": 1.35, "largest_move_in_the_slab_but_for_H_ang": {"Ta": 0.17}, "shortest_distance_to_its_periodic_images_ang": 5.78}, "rVV10's_term_within_the_whole_eV": -0.39, "bader_charges_e": {"net_on_the_adsorbate's_atoms": -3.05, "at_its_closest_bonds_before_and_after": {"adsorbate Cl (which had bonds to 3 F)": [1.31, -0.71], "adsorbate F (which had bonds to 1 Cl)": [-0.47, -0.78], "surface Ta": [-0.13, 0.09]}}, "dipole_of_the_free_adsorbate_debye": 0.57, "work_function_clean_and_covered_eV": [4.98, 4.72], "d_band_centre_of_the_clean_site_from_the_fermi_level_eV": {"Ta": 1.24}, "other_relaxed_structures": [{"binding": "It is split into Cl (bonded to the surface's Ta) and 3 × F (bonded to the surface's Ta). Within the adsorbate 3 Cl–F bonds opened.", "energy_from_the_same_zero_eV": -15.71}], "structure": {"about": "In Å, from the slab's nearest atom, with z along the outward normal.", "cell_ang": [[11.41, 0.0, 0.0], [-3.803, 10.757, 0.0], [0.0, 0.0, 28.0]], "adsorbate": ["Cl 2.47 -1.73 1.86", "F 1.43 1.01 1.33", "F 0.54 3.57 1.36", "F -1.25 1.10 1.36"], "nearest_atoms_of_the_slab": ["Ta 0.00 0.00 0.00", "Ta 2.00 2.69 0.01", "Ta 2.98 0.04 0.04", "Ta -1.09 2.86 -0.01", "Ta 0.95 5.38 0.02", "Ta -2.85 0.11 0.00", "Ta 0.93 -2.64 0.04", "Ta 3.93 -2.72 -0.01", "Ta -3.90 2.83 -0.06", "Ta -1.98 5.50 -0.09", "Ta 0.96 1.40 -2.23", "Ta 0.00 4.10 -2.25", "Ta -1.91 1.42 -2.25"]}}, "as_the_other_functionals_relaxed_it": {"rev-vdW-DF2": {"lattice_longer_by_percent": 0.2, "bond_from_its_Cl_to_Ta_ang": 2.57}, "vdW-DF2": {"lattice_longer_by_percent": 2.7, "bond_from_its_Cl_to_Ta_ang": 2.65}}, "orbital_levels_from_the_vacuum_eV": {"about": "An empty level within 1.2 eV of the vacuum is left out.", "r²SCAN+rVV10": {"free_adsorbate": {"highest_filled": -8.42, "lowest_empty": -4.98}}}, "runs_below": "They are those on the slab with its adsorbate, and any that ran out of memory. The references' had like inputs, and are left out with their warnings. The first steps were stopped after six on purpose, which the DFT code can call a failure.", "run_times": ["relaxations with a learned potential, and not DFT (68 atoms): 27 s on one shared H100.", "search for poses with the learned potential PET-MAD-S 1.6.0 and D3 (68 atoms): 639 s on 16 vCPUs (AMD EPYC).", "run in the DFT code that needed more memory, 11 runs: 179 to 1,166 s each on 8 vCPUs (AMD EPYC, AMD EPYC 9755, Intel Xeon).", "r²SCAN+rVV10 first steps from several poses in the DFT code, 3 runs (68 atoms): 565 to 1,539 s each on 16 vCPUs (AMD EPYC, AMD EPYC 9755, Intel Xeon).", "r²SCAN+rVV10 relaxation, 3 runs (68 atoms): 615 to 2,362 s each on 16 vCPUs (Intel Xeon).", "r²SCAN+rVV10 single point, 2 runs (68 atoms): 930 to 1,837 s each on 16 vCPUs (AMD EPYC 9755).", "rev-vdW-DF2 relaxation (68 atoms): 408 s on 16 vCPUs (AMD EPYC 9755).", "rev-vdW-DF2 single point (68 atoms): 150 s on 16 vCPUs (Intel Xeon 6975P-C).", "vdW-DF2 relaxation (68 atoms): 712 s on 16 vCPUs (AMD EPYC 9755).", "vdW-DF2 single point (68 atoms): 183 s on 16 vCPUs (Intel Xeon 6975P-C)."]}